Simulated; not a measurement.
{"formula": "Ag2MnSnSe4", "space_group": "Pmn2_1", "property": "effective masses", "method": {"name": "r²SCAN+rVV10 without spin–orbit coupling or phonons, as the bare bands' conductivity masses, averaged over each edge's carriers at 300 K", "program": "The DFT code and BoltzTraP2 26.3.1", "known_error": "We have no test on magnets, whose masses depend strongly on the functional."}, "notes": ["A carrier's mass is the harmonic mean over directions.", "The distance to the next band is the least at one k-point, among the states within 0.1 eV of the edge.", "The masses are averaged over magnetic domains.", "Spin–orbit coupling on its heavy atoms can change the masses markedly.", "The moments are held in their order, which a real crystal may have lost at 300 K. Another order, even of nearly the same energy, can halve or double a heavy mass.", "The remaining notes are on the crystal's structure and ground state.", "Another structure of this formula, one from our own calculations in space group I-4, lies 7 meV per atom below the crystal.", "Without a U, the gap in r²SCAN+rVV10 of a compound with moments on an open d shell can be several times too narrow.", "r²SCAN+rVV10 can choose the wrong magnetic order, or give one to a crystal that really has none."], "caution": "Some of these results are doubtful; see the notes after them.", "values": {"electron_mass_mₑ": 0.16, "electron_masses_by_direction_mₑ": {"along a": 0.15, "along c": 0.15, "along b": 0.18}, "electron_density_of_states_mass_mₑ": 0.14, "effective_density_of_conduction_states_at_300_K_per_cm3": 1.4e+18, "distance_to_the_next_conduction_band_of_its_spin_eV": 0.75, "hole_mass_mₑ": 0.96, "hole_masses_by_direction_mₑ": {"along a": 0.41, "along c": 2.5, "along b": 3.7}, "hole_density_of_states_mass_mₑ": 1.6, "effective_density_of_valence_states_at_300_K_per_cm3": 4.9e+19, "distance_to_the_next_valence_band_of_its_spin_eV": 0.06}, "structure": {"cell": {"a": 8.223, "b": 7.402, "c": 6.976}, "sites": [["Ag", "4b", 0.2549, 0.1804, 0], ["Mn", "2a", 0, 0.6579, 0.026], ["Sn", "2a", 0, 0.3339, 0.5194], ["Se", "2a", 0, 0.3417, 0.1538], ["Se", "2a", 0, 0.6492, 0.663], ["Se", "4b", 0.2477, 0.8409, 0.1276]], "relaxed_in": "r²SCAN+rVV10", "starting_structure": "a calculated one from the Materials Project"}, "ground_state": {"method": "r²SCAN+rVV10", "program": "dft", "energy_above_hull_meV_per_atom": 22, "magnetic_order": "antiferromagnetic"}, "notes_on_the_results": {"notes": ["The gap of these bands, 0.54 eV, is well under HSE06's, 1.13, so a light band's mass is probably too light.", "The real crystal may be a metal, without these band edges.", "The magnetic cell is twice as large as the crystal's primitive cell. That folds the bands, so the next band can be the same one, brought from another wavevector."]}, "run_times": {"this_property": ["r²SCAN+rVV10 single point with band energies, 9 runs (32 atoms, 54 k-points, spin-polarised): from 78 s (bands at 26 k-points) to 7.6 min (bands at 213 k-points) on 16 vCPUs (AMD EPYC), summing to 51 min.", "BoltzTraP2, band interpolation and Boltzmann transport (32 atoms, 14 bands, 624 irreducible k-points): 13 s on 4 vCPUs (AMD EPYC).", "Together these used 14 vCPU-hours."]}}